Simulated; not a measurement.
{"formula": "Bi2ZnNiO6", "space_group": "P2_1/c", "property": "magnetic moments under pressure", "method": {"name": "r²SCAN+U (U = 2.4 eV on Ni), from cells of slightly less and more volume with the shape and atoms relaxed, at 0 K", "program": "dft", "known_error": "In our tests of r²SCAN on three strongly magnetic metals, the net moment's fall with pressure was within 12% of the measured one in two of them, but three times too small in YFe₂, and in 29 crystals whose d ln m/d ln V was 1 or more, another meta-GGA found no magnetic order in half, and typically differed by a factor of two in the rest."}, "notes": ["The values leave out spin–orbit coupling.", "The remaining notes are on the crystal's structure and ground state.", "r²SCAN+U can choose the wrong magnetic order, or give one to a crystal that really has none."], "caution": "Some of these results are doubtful; see the notes after them.", "values": {"log_moment_slope_with_log_volume": 0.64, "hydrostatic_bulk_modulus_GPa": 112}, "structure": {"cell": {"a": 5.349, "b": 5.682, "c": 9.408, "beta": 123.74}, "sites": [["Bi", "4e", 0.2178, 0.058, 0.7335], ["Zn", "2a", 0, 0, 0], ["Ni", "2d", 0.5, 0, 0.5], ["O", "4e", 0.1287, 0.1788, 0.4543], ["O", "4e", 0.2339, 0.6965, 0.4198], ["O", "4e", 0.3898, 0.0646, 0.257]], "relaxed_in": "r²SCAN+U (U = 2.4 eV on Ni)", "starting_structure": "a calculated one from the Open Quantum Materials Database"}, "ground_state": {"method": "r²SCAN+U", "program": "dft", "energy_above_hull_meV_per_atom": 89, "magnetic_order": "antiferromagnetic"}, "notes_on_the_results": {"notes": ["With 2% less and more volume (steps of 0.02 in ln V), and the shape and atoms relaxed, in the same magnetic order, the pressure changes by +2.40 and −2.09 GPa, which is a bulk modulus of 112 GPa. Each 1% of volume changes a by 0.29%, b by 0.11% and c by 0.42%, and the angles too.", "The integral of the spin density's size, which is 0.27 μB per atom, changes by −1.52% when squeezed and by +1.05% when stretched, so d ln m/d ln V is 0.64.", "A small strain leads to a lower energy, so the structure may be unstable, and these results are for it with its symmetry kept.", "The remaining notes are on the crystal's structure and ground state.", "The crystal comes out as a metal with its U, which suits insulators: a U favours moments, and an order of charges or orbitals that would open a gap can be missed."]}, "run_times": {"this_property": ["r²SCAN+U relaxation in a fixed cell, 7 runs (20 atoms, 378 k-points, spin-polarised): from 1.8 min (3 steps) to 3.6 min (5 steps) on 16 vCPUs (AMD EPYC), summing to 19 min."]}}